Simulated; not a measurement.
{"material": "amorphous SiO₂/largely crystalline HfO₂ with an oxide layer of 50% Gd and 50% Ge", "family": "dipole layers between amorphous silica and largely crystalline hafnia", "design": {"dopant": "Ge", "codopant": "Gd", "share": 50}, "added_cations_1e14_per_cm2": {"Gd": 3.63, "Ge": 3.63}, "method": "Learned potentials made this structure. NEP89 quenched the two films, and PET-MAD relaxed them, and then, with every mass set to 25 u, melted the middle of the stack at 5000 K, held it at 3200 K for 4.5 ps, cooled it to 1400 K in 9 ps and then to 100 K, and relaxed it. r²SCAN in VASP at 420 eV (PAW, Γ point, dipole correction) then relaxed it for up to 12 steps, towards 0.12 eV/Å. Atoms tagged 0 stayed where the potentials put them, and those tagged 2 moved as one body. A threshold shift is the vacuum step of a blank, which is the same stack with a layer of HfO₂, less this stack's. The learned potential is poor for open 4f shells, so it melted Y in place of Gd, and only the DFT relaxation tells the two apart. There Gd is trivalent, with its 4f electrons held in the core, so their levels are left out of the gap. Our DFT code has no PAW file of Eu, Gd or Yb with 4f in the core, so VASP calculated these cells. The undoped ones are our DFT code's.", "check_against_measurements": "This method missed its check: for six elements, differences between mean shifts were 0.32 V off, where 0.25 was allowed and predicting no change gives 0.44. That supports a large change's direction, and not its size. The other quantities are unchecked. Measured with Gd alone, in other stacks: about −0.35 V from a cap of unknown dose, though +0.11 V without the gate's silicon overlayer (Caraveo-Frescas et al., Applied Physics Letters, 2012). No measured shift was compared for Ge.", "limits": "There is no silicon channel, gate metal or fixed charge, and the layer was put at the interface by hand. The potentials have no explicit long-range electrostatics. PET-MAD's energies favour large dipoles more than r²SCAN's do, so it probably exaggerates differences between layers. The slab's free faces can set its gap. The melt's height is fixed by an assumed volume for each oxide, which the added thickness mostly repeats.", "note": "This is one small glass. Its step scatters from glass to glass by 0.6 to 1.2 V, depending on the layer, so only the mean of many is a prediction. A state's shares are of its weight inside VASP's PAW spheres, and another division would give other shares.", "zero_of_the_shifts": "The blank only adds HfO₂ to HfO₂, which should shift nothing, yet its vacuum step lies 0.26 ± 0.05 V from that of the stack with no layer, for an unknown cause. So the zero of these shifts is unsure by about that much, and those from the blank were mostly more negative than the measured ones.", "threshold_shift_of_all_cells_V": {"mean": -0.28, "standard_error": 0.069, "cells": 125, "mean_from_the_stack_with_no_layer": -0.024}, "r2SCAN": {"vacuum_step_hafnia_less_silica_eV": -1.752, "slab_gap_eV": 3.115, "highest_filled_state_shares": {"Si": 0.01, "O": 0.97, "Hf": 0.0, "Ge": 0.0, "Gd": 0.01}, "lowest_empty_state_shares": {"Si": 0.01, "O": 0.24, "Hf": 0.6, "Ge": 0.13, "Gd": 0.02}, "threshold_shift_V": 0.126, "largest_force_left_eV_per_angstrom": 0.098, "dopants": {"Gd": {"effective_coordination_number": 4.79, "oxygen_bond_angstrom": 2.277, "share_of_its_oxygens_on_Si": 0.71, "share_of_its_oxygens_on_Hf": 0.24}, "Ge": {"effective_coordination_number": 4.15, "oxygen_bond_angstrom": 1.772, "share_of_its_oxygens_on_Si": 0.4, "share_of_its_oxygens_on_Hf": 0.6}}, "Si_O_Si_bridges": 38, "oxygens_on_one_Si": 20, "O_O_bonds": 0}, "structure_from_the_learned_potentials": {"cell_angstrom": [10.5, 10.5, 29.0], "elements": "Si Si O O Si O O Si O Si Si Si O O O O Si Si O O O O Si O O O O O Si O Si O O O O O Si O Si O Si O O O O O O O O O Si O Si Si Si Si O Si O O O O O Si Si O O O O O O Si O O O O O O Hf O O O O O Hf O O Hf O Hf O O Hf O O O Hf Hf O Hf Hf O O Hf O O O O Hf Hf O Hf Hf Hf O O O O Hf O O O O O O O Hf O Hf Hf O O Hf O O O O Hf Hf Hf O Hf O O O Ge O Ge O Gd O O O O O Ge Ge Gd O O O O Gd O O Gd", "tags": "1001111011100101110100101010010110101001110001111110100011100001001110101122122121122222211111211212222112122221212111122211111121222121212111221111111111111111111111", "positions_angstrom": [[5.42, 3.59, 13.541], [10.06, 7.42, 6.278], [2.42, 7.739, 7.417], [3.519, 8.039, 9.776], [9.813, 1.554, 13.72], [0.82, 3.504, 9.45], [6.668, 4.418, 10.553], [6.4, 3.985, 6.825], [5.562, 9.409, 10.279], [1.818, 0.9, 12.102], [7.044, 1.161, 12.587], [7.18, 6.887, 5.972], [9.618, 8.591, 7.33], [2.998, 1.516, 12.918], [2.889, 2.609, 8.341], [0.747, 9.336, 9.862], [7.807, 5.448, 13.868], [7.976, 4.262, 9.563], [6.654, 5.325, 5.882], [1.164, 4.962, 13.068], [2.307, 5.9, 5.621], [6.117, 7.909, 5.242], [5.264, 5.042, 10.908], [0.992, 3.598, 6.815], [4.133, 4.473, 9.941], [8.722, 7.001, 5.412], [0.744, 7.224, 11.674], [6.251, 1.048, 8.389], [8.091, 9.01, 7.695], [8.768, 3.016, 10.124], [3.432, 8.661, 8.267], [2.03, 0.931, 10.52], [2.365, 4.068, 16.48], [0.709, 1.144, 8.262], [6.744, 4.236, 14.205], [4.889, 4.062, 7.394], [0.933, 6.532, 13.191], [2.571, 5.163, 8.095], [4.986, 8.916, 5.866], [10.376, 7.263, 14.211], [1.533, 0.113, 9.201], [9.798, 10.462, 14.208], [0.806, 8.001, 5.374], [0.138, 6.085, 7.039], [6.625, 2.439, 6.244], [4.398, 8.231, 12.398], [7.002, 0.841, 11.009], [4.837, 4.635, 12.411], [10.074, 2.495, 15.033], [8.881, 5.593, 9.918], [4.751, 8.114, 10.824], [2.778, 10.134, 8.26], [0.311, 8.792, 11.342], [1.266, 2.675, 8.15], [3.678, 4.028, 8.461], [6.469, 0.862, 6.764], [5.59, 6.692, 10.72], [0.881, 0.95, 18.527], [5.837, 2.165, 12.896], [7.447, 4.266, 8.024], [7.717, 10.283, 6.708], [4.834, 8.659, 7.473], [3.55, 8.438, 5.18], [6.625, 0.027, 9.686], [1.484, 5.181, 6.87], [7.299, 7.582, 7.458], [0.501, 1.871, 12.627], [7.834, 9.541, 9.192], [8.449, 1.899, 12.969], [5.354, 0.035, 5.839], [1.245, 9.808, 12.431], [2.321, 7.546, 5.802], [10.193, 8.21, 19.336], [8.834, 5.17, 12.623], [3.659, 4.464, 23.769], [6.104, 7.958, 23.817], [7.95, 2.392, 17.934], [6.424, 6.206, 22.005], [7.541, 0.958, 22.284], [1.802, 0.602, 15.153], [3.703, 6.203, 21.808], [8.363, 8.635, 15.727], [2.451, 7.906, 20.128], [8.958, 9.706, 21.808], [7.541, 4.457, 22.291], [8.912, 7.958, 23.765], [3.658, 0.959, 23.76], [2.292, 7.955, 22.286], [6.099, 0.953, 23.81], [1.314, 4.451, 18.168], [7.74, 1.085, 20.165], [0.74, 8.433, 16.363], [8.811, 9.808, 19.723], [5.15, 0.386, 16.609], [8.905, 0.96, 23.761], [10.242, 1.062, 19.708], [1.393, 7.956, 18.2], [10.206, 6.206, 23.394], [7.812, 7.916, 20.176], [2.292, 4.457, 22.291], [4.957, 9.704, 23.388], [6.423, 2.708, 22.002], [1.178, 9.706, 22.006], [9.458, 7.035, 16.122], [2.883, 4.391, 19.896], [6.103, 4.453, 23.82], [0.126, 6.204, 17.739], [8.951, 2.711, 21.808], [4.955, 6.204, 23.396], [2.289, 0.958, 22.289], [3.702, 2.714, 21.81], [9.206, 6.247, 19.587], [7.544, 7.956, 22.29], [3.67, 2.476, 19.597], [1.173, 6.205, 21.999], [10.454, 4.566, 19.825], [8.581, 5.538, 15.295], [5.336, 5.938, 18.392], [9.029, 2.956, 19.647], [8.91, 4.464, 23.766], [3.705, 9.704, 21.804], [1.172, 2.706, 21.999], [2.61, 0.912, 20.321], [4.938, 0.683, 19.46], [3.44, 8.813, 17.737], [3.616, 9.025, 14.927], [6.498, 7.715, 18.394], [7.066, 6.785, 13.341], [10.204, 9.705, 23.395], [3.882, 6.363, 19.677], [0.854, 7.954, 23.816], [0.848, 0.958, 23.818], [4.954, 2.706, 23.395], [7.316, 9.751, 18.363], [0.852, 4.454, 23.816], [7.89, 4.56, 20.104], [3.661, 7.957, 23.759], [3.571, 9.695, 19.685], [10.203, 2.707, 23.393], [1.326, 9.346, 14.676], [4.34, 3.387, 14.728], [6.32, 1.13, 18.048], [6.428, 9.705, 21.997], [8.951, 6.208, 21.808], [5.816, 8.17, 16.596], [3.975, 7.514, 13.949], [7.021, 10.311, 13.555], [9.304, 2.054, 16.673], [1.63, 10.02, 18.635], [4.45, 4.752, 16.537], [5.017, 8.122, 19.794], [9.254, 8.832, 11.6], [2.212, 7.439, 13.764], [8.155, 6.677, 17.888], [1.884, 2.287, 18.455], [8.13, 10.1, 14.908], [4.518, 9.289, 16.437], [2.208, 2.72, 14.603], [10.382, 0.747, 17.225], [4.464, 6.251, 14.95], [2.591, 6.223, 18.129], [10.093, 3.355, 17.678], [8.084, 6.981, 11.452], [4.982, 2.878, 18.122], [7.919, 1.008, 15.964], [10.316, 4.13, 11.145]]}, "structure_after_r2SCAN": {"cell_angstrom": [10.5, 10.5, 29.0], "elements": "Si Si O O Si O O Si O Si Si Si O O O O Si Si O O O O Si O O O O O Si O Si O O O O O Si O Si O Si O O O O O O O O O Si O Si Si Si Si O Si O O O O O Si Si O O O O O O Si O O O O O O Hf O O O O O Hf O O Hf O Hf O O Hf O O O Hf Hf O Hf Hf O O Hf O O O O Hf Hf O Hf Hf Hf O O O O Hf O O O O O O O Hf O Hf Hf O O Hf O O O O Hf Hf Hf O Hf O O O Ge O Ge O Gd O O O O O Ge Ge Gd O O O O Gd O O Gd", "tags": "1001111011100101110100101010010110101001110001111110100011100001001110101122122121122222211111211212222112122221212111122211111121222121212111221111111111111111111111", "positions_angstrom": [[5.42, 3.839, 13.467], [10.06, 7.42, 6.278], [2.42, 7.739, 7.417], [3.471, 8.082, 9.777], [9.774, 1.912, 13.574], [0.828, 3.515, 9.439], [6.715, 4.644, 10.538], [6.4, 3.985, 6.825], [5.52, 9.52, 10.221], [1.808, 1.21, 12.01], [7.0, 1.417, 12.499], [7.18, 6.887, 5.972], [9.618, 8.591, 7.33], [2.933, 1.94, 12.804], [2.889, 2.609, 8.341], [0.775, 9.418, 9.891], [7.817, 5.695, 13.796], [7.998, 4.375, 9.546], [6.654, 5.325, 5.882], [1.308, 5.182, 13.147], [2.307, 5.9, 5.621], [6.117, 7.909, 5.242], [5.271, 5.202, 10.849], [0.992, 3.598, 6.815], [4.182, 4.509, 9.91], [8.722, 7.001, 5.412], [0.89, 7.442, 11.74], [6.251, 1.048, 8.389], [8.091, 9.01, 7.695], [8.772, 3.151, 10.175], [3.432, 8.661, 8.267], [2.105, 1.026, 10.458], [2.367, 4.71, 16.32], [0.709, 1.144, 8.262], [6.774, 4.454, 14.094], [4.889, 4.062, 7.394], [1.019, 6.759, 13.26], [2.571, 5.163, 8.095], [4.986, 8.916, 5.866], [10.349, 7.365, 14.195], [1.568, 0.155, 9.195], [9.79, 10.86, 14.149], [0.806, 8.001, 5.374], [0.138, 6.085, 7.039], [6.625, 2.439, 6.244], [4.329, 8.485, 12.316], [7.001, 0.944, 10.963], [4.817, 4.88, 12.356], [10.034, 2.96, 14.806], [8.934, 5.706, 9.826], [4.714, 8.245, 10.785], [2.778, 10.134, 8.26], [0.37, 8.971, 11.398], [1.266, 2.675, 8.15], [3.678, 4.028, 8.461], [6.469, 0.862, 6.764], [5.553, 6.843, 10.659], [0.847, 1.604, 18.347], [5.782, 2.421, 12.768], [7.447, 4.266, 8.024], [7.717, 10.283, 6.708], [4.834, 8.659, 7.473], [3.55, 8.438, 5.18], [6.636, 0.077, 9.676], [1.484, 5.181, 6.87], [7.299, 7.582, 7.458], [0.435, 2.139, 12.436], [7.822, 9.529, 9.207], [8.386, 2.191, 12.855], [5.354, 0.035, 5.839], [1.258, 10.105, 12.429], [2.321, 7.546, 5.802], [10.134, 8.861, 19.121], [8.893, 5.396, 12.596], [3.633, 5.147, 23.5], [6.079, 8.641, 23.548], [7.9, 3.07, 17.676], [6.398, 6.889, 21.736], [7.515, 1.641, 22.016], [1.785, 1.11, 15.102], [3.678, 6.886, 21.54], [8.331, 9.035, 15.632], [2.418, 8.584, 19.894], [8.932, 10.389, 21.539], [7.516, 5.14, 22.022], [8.886, 8.641, 23.497], [3.632, 1.642, 23.491], [2.267, 8.638, 22.018], [6.074, 1.637, 23.541], [1.299, 5.088, 17.964], [7.692, 1.748, 19.887], [0.614, 8.976, 16.181], [8.792, 10.457, 19.465], [5.109, 1.06, 16.414], [8.88, 1.643, 23.492], [10.217, 1.762, 19.534], [1.322, 8.606, 17.991], [10.18, 6.889, 23.125], [7.766, 8.595, 19.934], [2.267, 5.14, 22.022], [4.932, 10.387, 23.119], [6.397, 3.391, 21.734], [1.152, 10.39, 21.738], [9.391, 7.422, 15.975], [2.86, 5.042, 19.633], [6.078, 5.136, 23.551], [0.076, 6.802, 17.607], [8.926, 3.394, 21.54], [4.929, 6.888, 23.127], [2.264, 1.641, 22.02], [3.677, 3.397, 21.541], [9.177, 6.867, 19.378], [7.518, 8.639, 22.021], [3.648, 3.119, 19.365], [1.148, 6.888, 21.73], [10.417, 5.17, 19.612], [8.45, 5.876, 15.283], [5.315, 6.59, 18.208], [8.999, 3.609, 19.392], [8.884, 5.147, 23.497], [3.68, 10.387, 21.535], [1.147, 3.39, 21.73], [2.569, 1.581, 20.068], [4.884, 1.317, 19.204], [3.337, 9.496, 17.477], [3.6, 9.557, 14.724], [6.477, 8.351, 18.172], [7.076, 7.001, 13.198], [10.179, 10.388, 23.127], [3.835, 7.042, 19.42], [0.829, 8.637, 23.547], [0.823, 1.641, 23.549], [4.929, 3.39, 23.126], [7.292, 10.387, 18.136], [0.827, 5.137, 23.548], [7.861, 5.211, 19.872], [3.636, 8.64, 23.49], [3.514, 10.359, 19.428], [10.178, 3.39, 23.124], [1.369, 9.878, 14.607], [4.34, 3.742, 14.661], [6.323, 1.751, 17.844], [6.403, 10.388, 21.728], [8.926, 6.891, 21.539], [5.773, 8.85, 16.405], [3.966, 7.94, 13.929], [6.979, 10.621, 13.524], [9.253, 2.659, 16.46], [1.558, 10.655, 18.452], [4.532, 5.228, 16.41], [4.96, 8.805, 19.493], [9.316, 8.982, 11.662], [2.212, 7.723, 13.909], [8.088, 7.219, 17.734], [1.867, 2.922, 18.214], [8.112, 10.525, 14.866], [4.477, 9.968, 16.226], [2.157, 3.294, 14.459], [10.298, 1.357, 17.09], [4.663, 6.744, 14.873], [2.521, 6.896, 17.925], [10.08, 3.984, 17.432], [8.084, 7.183, 11.313], [5.016, 3.509, 17.965], [7.89, 1.499, 15.832], [10.358, 4.324, 11.104]]}, "run_times": ["melt and quench of 2 cells with the learned potential PET-MAD, 64 runs (166 atoms): 2,104 to 4,694 s each on 4 vCPUs (AMD EPYC, Intel Xeon).", "r²SCAN relaxation in VASP, 128 runs (166 atoms): 551 to 18,823 s each on 16 vCPUs (AMD EPYC, Intel Xeon).", "HSE06 single point in VASP, 4 runs (166 atoms): 1,430 to 2,333 s each on 16 vCPUs (AMD EPYC, Intel Xeon)."]}